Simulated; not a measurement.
{"formula": "LiSi2N3", "space_group": "Cmc2_1", "property": "point defect", "of": {"defect": "N on Si's site"}, "method": {"name": "r²SCAN supercell at one k-point, searched from several starting structures in PBEsol, corrected for its size, and set against HSE06's band edges", "program": "VASP 6.6.1, with our DFT code for the band edges and the permittivity, and pydefect 0.10.1 for the correction"}, "notes": ["Charges from +1 to −3 were calculated, in a supercell of 96 atoms whose images lie 10.6 Å apart. There, at one mean-value k-point, away from Γ, VASP relaxed 22 defect structures with PBEsol, and then, with r²SCAN, the best at each charge that the defect held. A relaxation stops, often at its first step in the second functional, once it is predicted to gain under 4 meV more in the first or 8 meV in the second, and that gain is counted. One that runs out of steps may have up to 50 meV left. The size correction (after Kumagai and Oba) uses a static permittivity of 7.7 to 9.5 by axis.", "The remaining notes are on the crystal's structure and ground state.", "The gap in r²SCAN is typically 20 to 30% too narrow, by our tests."], "caution": "Some of these results are doubtful; see the notes after them.", "values": {"host_band_gap_eV": 6.51, "stable_charges": null, "transition_levels": [{"charges": "+1/0", "above_valence_band_eV": 1.78, "below_conduction_band_eV": 4.72}, {"charges": "0/-1", "above_valence_band_eV": 2.11, "below_conduction_band_eV": 4.39}, {"charges": "-1/-2", "above_valence_band_eV": 3.91, "below_conduction_band_eV": 2.6}, {"charges": "-2/-3", "above_valence_band_eV": 4.17, "below_conduction_band_eV": 2.33}], "formation_energy_with_fermi_level_at_valence_band_top_eV": {"+1": 7.07, "0": 8.86, "-1": 10.97, "-2": 14.88, "-3": 19.05}, "formation_energy_with_fermi_level_in_mid_gap_eV": 7.72, "growth_for_these_energies": {"favours_the_defect": "most", "chemical_potentials_from_elements_at_0_K_eV": {"N": -1.03, "Si": -2.05}, "in_equilibrium_with": ["N₂ gas at 1000 K and 1 bar", "solid Li₂SiN₂ from our own calculations"]}, "opposite_growth": {"chemical_potentials_from_elements_at_0_K_eV": {"N": -2.51, "Si": 0.0}, "in_equilibrium_with": ["elemental Si", "solid LiSi from the Materials Project"], "adds_to_formation_energy_eV": 3.53}, "unpaired_electrons": {"+1": 0, "0": 1, "-1": 0, "-2": 1, "-3": 0}, "capture_of_a_carrier": {"charge_before": -2, "captures": "hole", "zero_phonon_line_eV": 3.91, "relaxation_energy_eV": 0.91, "mean_phonon_energy_meV": 107, "huang_rhys_factor": 8.4, "classical_barrier_to_nonradiative_capture_eV": 2.49, "emission_peak_if_radiative_eV": 3.0, "emission_width_at_300_K_eV": 0.75}}, "structure": {"cell": {"a": 9.206, "b": 5.286, "c": 4.778}, "sites": [["Li", "4a", 0, 0.159, 0], ["Si", "8b", 0.1658, 0.3366, 0.4875], ["N", "4a", 0, 0.2255, 0.5666], ["N", "8b", 0.1981, 0.3606, 0.126]], "relaxed_in": "r²SCAN", "starting_structure": "a calculated one from the Materials Project"}, "ground_state": {"method": "r²SCAN", "program": "our DFT code", "energy_above_hull_meV_per_atom": 0, "magnetic_order": "none"}, "notes_on_the_results": {"notes": ["Aligned by the mean electrostatic potential, HSE06's valence-band top lies 0.67 eV below r²SCAN's, and its conduction-band bottom 0.09 eV above r²SCAN's, whose gap is 5.75 eV with the supercell's settings. Unless it is said below, a deep level stays put while those edges move, so its depth changes by that edge's shift.", "At a charge of +1, it has 4 N at 1.40 to 1.60 Å, where Si had 4 N at 1.68 to 1.76 Å. At a charge of 0, with one unpaired electron and 53% of the atoms' spin on one N, it has 3 N at 1.39 to 1.48 Å, where Si had 4 N at 1.68 to 1.76 Å (of which 1 N is now 2.31 Å away), and lies 0.3 Å off the site. At a charge of −1, it has 2 N at 1.28 to 1.41 Å, where Si had 4 N at 1.68 to 1.76 Å (of which 2 N are now 2.46 to 2.97 Å away), and lies 1.1 Å off the site. At a charge of −2, with one unpaired electron and 64% of the atoms' spin on one N, it has 2 N at 1.37 to 1.49 Å, where Si had 4 N at 1.68 to 1.76 Å (of which 2 N are now 2.56 to 3.06 Å away), and lies 1.2 Å off the site. At a charge of −3, it has 1 N at 1.25 Å, where Si had 4 N at 1.68 to 1.76 Å (of which 3 N are now 2.43 to 3.34 Å away), and lies 1.8 Å off the site.", "At a charge of −2 the defect can capture a hole from the valence-band top, which frees 3.91 eV. The atoms then move, by 1.0 amu^½ Å in mass-weighted distance, and give 0.91 eV to phonons, so the emission peaks at 3.00 eV. Of that relaxation, 0.26 eV is the correction for the cell's size, mostly for the ions' polarisation beyond it. The motion and its forces are only those within the cell. By the forces that set off that motion, the phonons' mean energy is 107 meV, and so the Huang–Rhys factor is 8.4. That makes the band 0.73 eV wide at half its height in the cold, and 0.75 eV at 300 K. The two states' parabolas cross 2.5 eV up, which is the classical barrier to capture without light. Any error in HSE06's gap passes into these energies. Stiff modes rule the phonons' mean energy, so the Huang–Rhys factor is a lower bound. The hole is taken from its band's edge, though by this method it first traps itself in this crystal, by 0.36 eV, which would lower the zero-phonon line by as much. In our tests in GaN, this method's emission peaks were 0.15 to 0.9 eV too low.", "A separate search, for the crystal's doping limits, found this defect lower, with a formation energy at the valence-band top of 23.93 eV at a charge of −4 and 30.40 eV at −5. So which charges are stable isn't settled, nor is any level or energy that this undercuts.", "These numbers aren't settled, and are only for information. The charges that came out stable are +1, 0, −1, −2 and −3.", "N₂ is taken as no richer than at 1000 K and 1 bar, and all else is at 0 K. With the Fermi level less than 0.16 eV below the conduction-band bottom its energy is below zero, so it would form until it had pushed the Fermi level back.", "The size correction reaches 2.6 eV, so the energy at a charge of −3 is less sure. Only the nearest neighbours are listed, so longer bonds may be left out. HSE06 often makes so wide a gap too narrow, by a few tenths of an eV or, in the widest, by over 2 eV, so levels may lie further from one edge or both than is given, and one just inside the true gap may be missed. The edges' error also passes into the formation energies of charged states, and of those with a shallow or localised carrier."], "on_the_method": {"known_error": "This sort of defect wasn't checked systematically, but donors' levels deeper than 0.1 eV were 0.4 eV from measured ones on average, and anion vacancies' 0.6 eV; formation energies were 0.5 eV off for Schottky and Frenkel pairs, nearly all in halides, and a like calculation of neutral oxygen vacancies was 0.8 eV off."}}, "run_times": {"this_property": ["Our DFT code, r²SCAN single point (12 atoms, 96 k-points): 4 s on 4 vCPUs (Intel Xeon 6975P-C).", "Our DFT code, HSE06 single point with band energies (12 atoms, 48 k-points, bands at 6 k-points): 32 s on 16 vCPUs (AMD EPYC).", "Our DFT code, r²SCAN single point with band energies (12 atoms, 216 k-points, bands at 4 k-points): 13 s on 4 vCPUs (Intel Xeon).", "Our DFT code, r²SCAN DFPT Γ-point phonons, permittivity and Born charges with their ground state (12 atoms, 96 k-points, further k-points of its own for the field's response): 46 s on 4 vCPUs (Intel Xeon 6975P-C).", "pydefect, finite-size charge corrections, 26 runs: 2 to 3 s each on 4 vCPUs, summing to 59 s.", "Its runs, timed or not, include those on the perfect crystal, and any on an element, but not those behind its hull of competing phases."]}}